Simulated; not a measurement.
{"formula": "BaSrNiGe", "space_group": "R3m", "property": "one free layer's structure and bands, and the energy to peel it off the crystal", "method": {"name": "r²SCAN+rVV10", "program": "dft", "known_error": "In our tests its exfoliation energies lay within the wide scatter of measurements for three crystals and 35% under the one measurement for a fourth, and of gapless layers only graphene has been compared, whose work function it put 0.3 eV too low."}, "notes": ["Energies are for each Å² that the layer has in the crystal.", "The layer is polar, so its work functions are for its lower face and then its upper one, by the heights in its structure.", "The layer's values leave out spin–orbit coupling.", "The layer was relaxed with about 14 Å of vacuum between its images, keeping its symmetry, and wasn't tested for distortions or unstable vibrations. Its cell is converged to about 0.3% by its stress, with any steps made between relaxations in fixed cells.", "The space group and the ground state are the bulk crystal's, as are the sizes of the errors in the later notes, though their warnings about the method hold for the layer too."], "caution": "Some of these results are doubtful; see the notes after them.", "values": {"exfoliation_energy_meV_per_Å2": 38.4, "exfoliation_energy_meV_per_atom": 150, "layer_band_gap_eV": 0.0, "layer_work_function_eV": [2.73, 2.79], "layer_step_in_vacuum_level_eV": 0.06, "layer_magnetic_order": "none", "layer_thickness_between_outermost_nuclei_Å": 3.93, "layer_strain_when_freed_percent": 1.9, "layer_spacing_in_the_crystal_Å": 8.47, "shortest_contact_between_layers_Å": 4.95}, "structure": {"free_layer": {"layer_group_in_its_standard_setting": "p3m1", "cell": {"a": 4.328, "b": 4.328, "gamma": 120.0}, "columns": ["element", "x", "y", "height_Å"], "atoms": [["Ba", 0.0, 0.0, -1.964], ["Sr", 0.0, 0.0, 1.964], ["Ni", 0.6667, 0.3333, 0.066], ["Ge", 0.3333, 0.6667, 0.1]], "relaxed_in": "r²SCAN+rVV10"}, "bulk_crystal": {"cell": {"a": 4.247, "c": 25.403}, "sites": [["Ba", "3a", 0, 0, 0], ["Sr", "3a", 0, 0, 0.164], ["Ni", "3a", 0, 0, 0.7511], ["Ge", "3a", 0, 0, 0.419]], "relaxed_in": "r²SCAN+rVV10", "starting_structure": "a calculated one from the Alexandria database"}}, "ground_state": {"method": "r²SCAN+rVV10", "program": "dft", "energy_above_hull_meV_per_atom": 116, "magnetic_order": "none"}, "notes_on_the_results": {"notes": ["Those differ slightly, which adds to the error of any difference between the runs, and can by itself fail a check.", "The layer's bands touch or nearly do, so in this method any gap is under 0.05 eV.", "The shortest contact between the crystal's layers is Ba–Sr, which may be partly a chemical bond, unlike those in the van der Waals crystals of our tests."]}, "run_times": {"this_property": ["r²SCAN+rVV10 single point, 3 runs (4 atoms, 1,352 k-points): 28 to 54 s each on 4 vCPUs, summing to 2.2 min.", "r²SCAN+rVV10 single point (4 atoms, 1,352 k-points): 37 s on 16 vCPUs (Intel Xeon).", "r²SCAN+rVV10 single point, 4 runs (4 atoms, 169 k-points, cell with vacuum): from 32 s to 2.3 min (spin-polarised) on 4 vCPUs (Intel Xeon), summing to 5.2 min.", "r²SCAN+rVV10 relaxation in a fixed cell, 3 runs (4 atoms, 169 k-points, spin-polarised, cell with vacuum): from 54 s to 82 s (both of those: 4 steps) on 16 vCPUs, summing to 3.5 min.", "r²SCAN+rVV10 single point with band energies (4 atoms, 169 k-points, bands at 113 k-points, cell with vacuum): 18 s on 16 vCPUs (Intel Xeon).", "Together these used 1.7 vCPU-hours."]}}